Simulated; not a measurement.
{"material": "amorphous Co₈₈Zr₁₂", "nominal_atomic_percent": {"Co": 88.0, "Zr": 12.0}, "how_its_cells_were_made": "The learned potential PET-OMat-S 1.0 cooled 4 melts of about 100 atoms (starting temperature 1600 to 1900 K) at 12 to 42 K/ps, with its pressure corrected to DFT's, to 45% of their starting temperature, and then to 300 K in a few ps. VASP, in r²SCAN at one k-point, with collinear spin from a ferromagnetic start, then relaxed each glass's atoms and volume at 0 K. So fast a quench leaves more disorder than a real glass has, and the composition may really crystallise or unmix.", "cell": "Number 1 of 4. One cell's values scatter about the glass's.", "atoms_in_the_cell": {"Co": 88, "Zr": 12}, "structure": {"method": "A learned potential's quench, relaxed in r²SCAN by VASP.", "cubic_cell_side_angstrom": 10.686, "positions_angstrom": {"Co": [[1.54, 8.91, 2.35], [9.82, 4.75, 1.53], [2.28, 5.69, 4.75], [7.8, 3.29, 1.01], [3.98, 9.56, 1.83], [4.57, 0.32, 5.58], [9.89, 8.32, 2.1], [7.42, 7.87, 1.62], [8.01, 1.16, 7.28], [1.64, 2.68, 0.08], [2.53, 0.58, 0.96], [4.9, 7.7, 0.24], [2.35, 3.33, 4.11], [6.21, 1.75, 0.21], [7.4, 7.61, 4.36], [7.78, 2.89, 5.12], [0.34, 5.09, 10.11], [3.37, 5.73, 7.47], [6.83, 0.75, 5.22], [0.07, 10.03, 4.45], [5.99, 4.2, 4.63], [7.68, 3.56, 7.68], [8.56, 9.6, 5.94], [5.43, 7.48, 8.29], [10.01, 2.63, 0.46], [0.23, 8.75, 6.7], [9.69, 7.86, 4.67], [0.67, 1.78, 4.73], [9.1, 6.8, 0.03], [0.53, 6.62, 3.28], [9.82, 5.02, 7.92], [3.21, 7.79, 8.87], [4.05, 4.68, 3.3], [5.62, 3.57, 1.95], [2.45, 4.33, 9.37], [7.22, 7.85, 6.96], [4.72, 1.18, 1.7], [3.19, 2.85, 1.94], [6.35, 10.1, 7.48], [9.38, 7.26, 7.66], [4.01, 4.74, 0.7], [2.24, 1.95, 8.46], [7.81, 4.25, 3.11], [2.2, 10.26, 5.97], [8.77, 4.44, 9.88], [4.16, 3.37, 8.02], [2.52, 6.39, 10.46], [9.65, 0.48, 9.69], [0.87, 2.6, 2.33], [4.67, 2.29, 4.01], [0.27, 6.36, 5.94], [5.97, 1.71, 8.56], [6.87, 1.81, 2.92], [8.68, 9.38, 0.34], [9.64, 3.07, 6.45], [6.13, 6.01, 3.1], [2.21, 9.75, 8.23], [7.08, 8.26, 9.73], [3.72, 8.94, 4.44], [4.03, 0.78, 7.73], [7.28, 0.04, 9.61], [6.33, 10.0, 1.13], [2.94, 1.95, 6.01], [4.26, 9.08, 6.97], [6.14, 3.8, 9.64], [9.2, 1.09, 4.86], [1.52, 8.19, 4.59], [10.66, 2.85, 8.92], [1.23, 0.45, 9.78], [8.21, 2.25, 9.52], [1.11, 6.41, 8.19], [0.68, 6.84, 1.02], [5.66, 2.45, 6.37], [7.46, 5.93, 8.56], [3.94, 4.11, 5.71], [8.69, 9.47, 8.26], [2.42, 8.89, 0.22], [4.69, 5.6, 9.35], [2.38, 7.72, 6.62], [3.99, 2.38, 10.22], [8.22, 0.95, 1.02], [9.23, 2.26, 2.81], [6.09, 9.18, 5.27], [5.58, 8.3, 2.94], [1.68, 4.79, 1.89], [5.77, 4.91, 7.2], [5.41, 10.6, 3.43], [8.75, 6.37, 2.85]], "Zr": [[1.42, 3.95, 6.84], [10.45, 4.29, 4.15], [6.74, 5.72, 0.58], [0.05, 0.68, 7.2], [8.06, 9.93, 3.24], [8.12, 5.58, 5.8], [4.88, 6.73, 5.38], [3.31, 6.97, 2.38], [2.62, 0.53, 3.53], [10.68, 0.16, 1.63], [4.6, 10.13, 9.81], [0.18, 8.54, 9.59]]}}, "density": {"method": "The volume that VASP's r²SCAN gave after the learned potential's quench.", "known_error": "Against 31 measured amorphous metals it was 3% high on average, and its root-mean-square error in a change was 9%.", "g_per_cm3": 8.55}}